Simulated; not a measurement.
{"material": "amorphous Al₀.₉Hf₀.₁O₁.₁₃N₀.₂₈ on Si", "family": "amorphous insulators on silicon, germanium and other cubic channels", "design": {"channel": "Si", "host": "Al", "guest": "Hf", "share": 0.1, "nitrogen": 0.2}, "what": "one cell of amorphous Al₀.₉Hf₀.₁O₁.₁₃N₀.₂₈", "formula": "Al46Hf5N14O58", "method": "Quenched from the melt with the learned potential PET-MAD, which also gave the vibrations, and relaxed with its cell in r²SCAN (our DFT code). The gap with vibrations is from one snapshot, so its difference from the gap at rest is noisy. A gap is at Γ. It passes over one filled level for every 20 anions, and up to as many empty ones that are spread over fewer than ten atoms. Our DFT code is version 0.2.0, and VASP is version 6.6.1, in our patched build r10. PET-MAD gives forces in two ways, as the gradient of its energy and by a quicker direct prediction, which needn't agree with it. This cell was quenched with the gradient, and the glasses in the method's own check against measurements with the direct forces. The optical permittivity is from r²SCAN in VASP.", "check_against_measurements": {"summary": "This method failed its check, against internal photoemission from one group on 12 channels and photoemission from seven groups on silicon. Between channels, a change in the insulator's conduction edge over the channel's valence edge was 0.68 eV off (root mean square), where 0.5 was allowed and predicting no change gives 0.70. A change of insulator was 0.69 eV off for electrons, against 0.64, and 0.87 for holes, against 0.92. Without silica, both were about twice as far off as predicting no change. Against internal photoemission, the conduction edges of insulators other than silica lay 0.5 eV too low on silicon, on average, and 0.5 eV too high on germanium. Barriers for holes were 0.7 eV too high on average, and Al₂O₃'s and HfO₂'s on silicon 0.9 to 2.3 eV too high. Nine of the alloy channels weren't compared, SiGe among them. The channel's gap, which the barrier for electrons subtracts, is unchecked, as are the density, the permittivity and the bonds.", "properties": {}}, "caveats": ["By our own rule, a cell is partly crystallised if its cations' strongest Bragg peak is over half a perfect crystal's. Glassy ones have 0.15 to 0.4 of it, and some lie between.", "The hybrid's gaps of these glasses can miss those of real films by about 2 eV either way. Silica's is 9.9 eV against a measured 8.9 (Afanas'ev and Stesmans, 2000)."], "quench_ps": 13.8, "partly_crystallised": false, "density_g_cm3": 3.847, "optical_permittivity_zz": 3.246, "gap_ev": {"r2scan": 3.644, "hse06": 4.535, "dielectric_dependent_pbe0": 5.78, "dielectric_dependent_pbe0_with_vibrations": 5.378}, "cations": {"Al": {"anions_around": 4.391, "median_bond_angstrom": 1.826}, "Hf": {"anions_around": 6.6, "median_bond_angstrom": 2.153}}, "largest_force_left_ev_angstrom": 0.017, "structure_from_learned_potential": {"lattice_angstrom": [[11.227, 0.0, 0.0], [0.0, 11.227, 0.0], [0.0, 0.0, 11.227]], "sites_fractional": [["O", 0.0036, 0.6415, 0.3219], ["O", 0.712, 0.022, 0.4892], ["N", 0.9075, 0.3645, 0.3564], ["O", 0.7235, 0.2064, 0.9605], ["Al", 0.7857, 0.4184, 0.4529], ["O", 0.2116, 0.1454, 0.6158], ["Al", 0.1749, 0.8443, 0.4199], ["O", 0.043, 0.9943, 0.6782], ["Al", 0.5259, 0.3856, 0.8156], ["O", 0.3066, 0.3634, 0.6624], ["O", 0.3942, 0.4809, 0.8242], ["O", 0.8493, 0.0186, 0.97], ["Al", 0.3079, 0.8464, 0.8254], ["N", 0.6202, 0.978, 0.8369], ["Al", 0.5574, 0.5403, 0.3288], ["N", 0.463, 0.8021, 0.8074], ["Al", 0.6159, 0.6289, 0.59], ["Al", 0.9808, 0.9547, 0.0355], ["Al", 0.2384, 0.2821, 0.5523], ["Al", 0.3728, 0.9308, 0.3523], ["Al", 0.7055, 0.5428, 0.8504], ["Hf", 0.4565, 0.0706, 0.8374], ["Al", 0.4437, 0.6228, 0.1211], ["Al", 0.2944, 0.4438, 0.3517], ["O", 0.777, 0.3329, 0.1557], ["Al", 0.1168, 0.2348, 0.0267], ["Al", 0.0917, 0.0261, 0.2569], ["O", 0.0638, 0.9461, 0.9049], ["Al", 0.0311, 0.4207, 0.6552], ["O", 0.1347, 0.3973, 0.9852], ["N", 0.4821, 0.0021, 0.2625], ["Al", 0.5908, 0.7881, 0.9332], ["O", 0.2505, 0.8035, 0.9694], ["N", 0.1778, 0.1234, 0.1328], ["Hf", 0.2663, 0.355, 0.8497], ["O", 0.3395, 0.5023, 0.0588], ["Al", 0.5613, 0.8887, 0.7086], ["Al", 0.4514, 0.6339, 0.813], ["O", 0.1978, 0.942, 0.5385], ["O", 0.4494, 0.2467, 0.8168], ["O", 0.3873, 0.7796, 0.1573], ["O", 0.4754, 0.0099, 0.6528], ["Al", 0.8672, 0.7136, 0.8367], ["Al", 0.7964, 0.1332, 0.5633], ["N", 0.1167, 0.1467, 0.3727], ["O", 0.9561, 0.0337, 0.1677], ["O", 0.9786, 0.5331, 0.5551], ["N", 0.2908, 0.0034, 0.7835], ["O", 0.1704, 0.646, 0.1478], ["O", 0.835, 0.7647, 0.4854], ["O", 0.3289, 0.2982, 0.4262], ["Al", 0.1335, 0.0503, 0.8013], ["Al", 0.8748, 0.6433, 0.6072], ["O", 0.9746, 0.2613, 0.0923], ["O", 0.1402, 0.1945, 0.8732], ["O", 0.5149, 0.6097, 0.4697], ["O", 0.61, 0.8551, 0.0812], ["O", 0.3328, 0.2757, 0.015], ["N", 0.4222, 0.4905, 0.2612], ["Al", 0.6303, 0.0401, 0.3326], ["O", 0.8099, 0.4481, 0.9454], ["Al", 0.2605, 0.517, 0.6558], ["Al", 0.958, 0.7773, 0.3933], ["Al", 0.7155, 0.8629, 0.479], ["O", 0.7481, 0.5572, 0.5391], ["Al", 0.001, 0.2556, 0.4267], ["Hf", 0.9804, 0.4848, 0.9027], ["Al", 0.6895, 0.3581, 0.0205], ["O", 0.9329, 0.3541, 0.7566], ["O", 0.0889, 0.3303, 0.54], ["N", 0.1775, 0.3928, 0.2444], ["O", 0.6731, 0.8746, 0.3289], ["N", 0.0799, 0.7463, 0.5088], ["O", 0.4913, 0.6619, 0.974], ["O", 0.661, 0.4233, 0.3532], ["Hf", 0.8317, 0.15, 0.1022], ["O", 0.6276, 0.7952, 0.5938], ["Al", 0.364, 0.6575, 0.5016], ["Al", 0.4741, 0.9164, 0.1273], ["Al", 0.1057, 0.7875, 0.9082], ["Al", 0.7442, 0.0762, 0.8627], ["O", 0.9281, 0.7713, 0.7014], ["N", 0.2439, 0.5416, 0.4784], ["O", 0.5927, 0.6484, 0.2169], ["Al", 0.2027, 0.2345, 0.2639], ["Al", 0.0876, 0.5929, 0.4533], ["O", 0.6653, 0.379, 0.7497], ["Al", 0.4123, 0.373, 0.1332], ["O", 0.0288, 0.9121, 0.3588], ["N", 0.9927, 0.6729, 0.9384], ["Al", 0.6839, 0.7774, 0.2011], ["O", 0.5634, 0.3192, 0.1306], ["O", 0.2278, 0.9079, 0.2711], ["O", 0.7781, 0.2943, 0.5555], ["Al", 0.0692, 0.8342, 0.6503], ["Al", 0.791, 0.3046, 0.7156], ["O", 0.7871, 0.1431, 0.724], ["Al", 0.3208, 0.0244, 0.6095], ["O", 0.3683, 0.055, 0.4539], ["N", 0.7227, 0.707, 0.8969], ["Al", 0.9285, 0.3797, 0.1974], ["O", 0.3382, 0.795, 0.4309], ["O", 0.1707, 0.7849, 0.7621], ["Hf", 0.9814, 0.6749, 0.1366], ["O", 0.3604, 0.6391, 0.6604], ["Al", 0.6525, 0.2862, 0.261], ["O", 0.5767, 0.1974, 0.3755], ["O", 0.9777, 0.499, 0.1069], ["O", 0.067, 0.8384, 0.1036], ["Al", 0.0895, 0.0668, 0.5363], ["N", 0.137, 0.4807, 0.7635], ["O", 0.5917, 0.4512, 0.9422], ["Al", 0.4246, 0.1757, 0.3688], ["Al", 0.19, 0.4906, 0.1156], ["O", 0.7217, 0.1271, 0.2359], ["O", 0.5841, 0.5854, 0.7354], ["O", 0.8507, 0.5716, 0.7568], ["Al", 0.3357, 0.1373, 0.0938], ["O", 0.3679, 0.2227, 0.2265], ["O", 0.9432, 0.1328, 0.515], ["O", 0.4189, 0.0256, 0.0198], ["O", 0.8374, 0.7573, 0.1928], ["Al", 0.2295, 0.7939, 0.129]]}, "structure_after_r2scan": {"lattice_angstrom": [[11.422, -0.103, -0.142], [-0.103, 11.053, 0.036], [-0.142, 0.036, 11.142]], "sites_fractional": [["O", 0.0064, 0.6335, 0.3174], ["O", 0.7124, 0.024, 0.4942], ["N", 0.9101, 0.364, 0.3509], ["O", 0.7172, 0.2001, 0.9605], ["Al", 0.7943, 0.4217, 0.4501], ["O", 0.2113, 0.1445, 0.6156], ["Al", 0.1706, 0.8376, 0.4193], ["O", 0.0458, 0.9939, 0.6737], ["Al", 0.5221, 0.3833, 0.8094], ["O", 0.3028, 0.3658, 0.6655], ["O", 0.3962, 0.4816, 0.8291], ["O", 0.8531, 0.0204, 0.9661], ["Al", 0.3073, 0.8428, 0.825], ["N", 0.6211, 0.9709, 0.8413], ["Al", 0.5614, 0.5393, 0.333], ["N", 0.4602, 0.8038, 0.8075], ["Al", 0.6192, 0.6255, 0.593], ["Al", 0.986, 0.9635, 0.0306], ["Al", 0.2371, 0.2837, 0.5516], ["Al", 0.371, 0.9283, 0.3557], ["Al", 0.7051, 0.5544, 0.8608], ["Hf", 0.4571, 0.0668, 0.8406], ["Al", 0.4509, 0.6269, 0.122], ["Al", 0.2974, 0.444, 0.3524], ["O", 0.7745, 0.3305, 0.1519], ["Al", 0.1108, 0.2386, 0.0251], ["Al", 0.0899, 0.0228, 0.2538], ["O", 0.0664, 0.9514, 0.9012], ["Al", 0.0276, 0.4149, 0.6555], ["O", 0.1332, 0.403, 0.9869], ["N", 0.483, 0.9994, 0.2717], ["Al", 0.5999, 0.8013, 0.9342], ["O", 0.2503, 0.805, 0.9707], ["N", 0.1728, 0.1219, 0.129], ["Hf", 0.2647, 0.3581, 0.8517], ["O", 0.3429, 0.5091, 0.0602], ["Al", 0.558, 0.8885, 0.7068], ["Al", 0.4564, 0.6343, 0.8171], ["O", 0.1965, 0.9385, 0.5374], ["O", 0.4414, 0.2433, 0.8225], ["O", 0.3895, 0.7786, 0.1582], ["O", 0.4724, 0.0111, 0.6551], ["Al", 0.8677, 0.7209, 0.8358], ["Al", 0.804, 0.1344, 0.5643], ["N", 0.116, 0.1457, 0.3707], ["O", 0.9531, 0.0329, 0.1672], ["O", 0.9706, 0.5267, 0.5535], ["N", 0.2914, 0.0035, 0.7844], ["O", 0.1672, 0.6476, 0.1471], ["O", 0.8362, 0.7652, 0.4835], ["O", 0.3299, 0.2973, 0.4285], ["Al", 0.1373, 0.0542, 0.7955], ["Al", 0.8753, 0.6446, 0.6054], ["O", 0.9698, 0.262, 0.0864], ["O", 0.1403, 0.1993, 0.8708], ["O", 0.5148, 0.6064, 0.4737], ["O", 0.6148, 0.8621, 0.0886], ["O", 0.3298, 0.2796, 0.0177], ["N", 0.4258, 0.4892, 0.2647], ["Al", 0.6296, 0.0411, 0.3386], ["O", 0.8056, 0.445, 0.9394], ["Al", 0.2552, 0.5197, 0.6554], ["Al", 0.9475, 0.7724, 0.3778], ["Al", 0.7191, 0.8631, 0.4832], ["O", 0.7469, 0.5578, 0.5379], ["Al", 0.0016, 0.2536, 0.4219], ["Hf", 0.976, 0.4863, 0.9021], ["Al", 0.6866, 0.3535, 0.0161], ["O", 0.9271, 0.3564, 0.7581], ["O", 0.0881, 0.328, 0.5402], ["N", 0.1838, 0.3923, 0.2415], ["O", 0.6752, 0.8762, 0.3325], ["N", 0.073, 0.7408, 0.5078], ["O", 0.504, 0.6655, 0.9772], ["O", 0.6684, 0.4253, 0.3497], ["Hf", 0.828, 0.1464, 0.1043], ["O", 0.6306, 0.7952, 0.5972], ["Al", 0.3664, 0.6533, 0.5026], ["Al", 0.4787, 0.9166, 0.1336], ["Al", 0.1062, 0.792, 0.908], ["Al", 0.7444, 0.0737, 0.8606], ["O", 0.9288, 0.7747, 0.6996], ["N", 0.241, 0.5398, 0.4776], ["O", 0.598, 0.6497, 0.2208], ["Al", 0.2044, 0.2325, 0.2639], ["Al", 0.0833, 0.5872, 0.4532], ["O", 0.6462, 0.3554, 0.7321], ["Al", 0.4133, 0.3735, 0.1348], ["O", 0.032, 0.9058, 0.353], ["N", 0.9934, 0.6755, 0.9361], ["Al", 0.6919, 0.7797, 0.2068], ["O", 0.5618, 0.3208, 0.1289], ["O", 0.229, 0.9049, 0.2694], ["O", 0.7893, 0.2968, 0.554], ["Al", 0.0691, 0.8325, 0.6469], ["Al", 0.7835, 0.3076, 0.7152], ["O", 0.7903, 0.1421, 0.7241], ["Al", 0.3189, 0.0245, 0.6103], ["O", 0.3648, 0.055, 0.4555], ["N", 0.7309, 0.7172, 0.9077], ["Al", 0.923, 0.3805, 0.1916], ["O", 0.3344, 0.7914, 0.4336], ["O", 0.1693, 0.7834, 0.7619], ["Hf", 0.9829, 0.6773, 0.1353], ["O", 0.3623, 0.6368, 0.6614], ["Al", 0.6532, 0.2862, 0.2595], ["O", 0.5763, 0.2002, 0.3759], ["O", 0.9672, 0.5017, 0.1005], ["O", 0.0682, 0.8435, 0.1002], ["Al", 0.0905, 0.0644, 0.5311], ["N", 0.1346, 0.4814, 0.7619], ["O", 0.595, 0.45, 0.9348], ["Al", 0.4262, 0.1743, 0.3708], ["Al", 0.1975, 0.4938, 0.1144], ["O", 0.7196, 0.126, 0.2385], ["O", 0.5875, 0.5854, 0.7406], ["O", 0.8422, 0.5775, 0.7573], ["Al", 0.3292, 0.1361, 0.0913], ["O", 0.3652, 0.2176, 0.2277], ["O", 0.9443, 0.1275, 0.5089], ["O", 0.4183, 0.026, 0.0247], ["O", 0.8469, 0.76, 0.2179], ["Al", 0.2328, 0.7959, 0.1307]]}, "run_times": ["r²SCAN and HSE06 on the channel's crystal in our DFT code (8 atoms): 26 s on 16 vCPUs (Intel Xeon).", "melt and quench of the insulator on the channel with PET-MAD, 10 runs (240 atoms): 1,121 to 1,527 s each on 16 vCPUs (AMD EPYC).", "r²SCAN relaxation of the stack in our DFT code, 10 runs (240 atoms): 83 to 247 s each on 16 vCPUs (AMD EPYC, Intel Xeon).", "melt, quench and vibrations of the glass with PET-MAD, on its energy's gradient, 6 runs (123 atoms): 5,003 to 5,101 s each on 4 vCPUs (AMD EPYC).", "r²SCAN relaxation of the glass in our DFT code, 6 runs (123 atoms): 143 to 293 s each on 16 vCPUs (AMD EPYC).", "levels of the glass in our DFT code, once with HSE06 and twice with dielectric-dependent PBE0, 6 runs (123 atoms): 198 to 424 s each on 16 vCPUs (AMD EPYC, Intel Xeon)."]}